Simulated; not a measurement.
{"material": "amorphous SiO₂/largely crystalline HfO₂ with an oxide layer of 75% Ta and 25% Sr", "family": "dipole layers between amorphous silica and largely crystalline hafnia", "design": {"dopant": "Ta", "codopant": "Sr", "share": 25}, "added_cations_1e14_per_cm2": {"Sr": 1.81, "Ta": 5.44}, "method": "Learned potentials made this structure. NEP89 quenched the two films, and PET-MAD relaxed them, and then, with every mass set to 25 u, melted the middle of the stack at 5000 K, held it at 3200 K for 4.5 ps, cooled it to 1400 K in 9 ps and then to 100 K, and relaxed it. r²SCAN at 500 eV (PAW, Γ point, dipole correction) then relaxed it for up to 12 steps, towards 0.12 eV/Å. Atoms tagged 0 stayed where the potentials put them, and those tagged 2 moved as one body. The undoped stacks' and crystalline oxides' values were calculated beforehand in the DFT code, with the same PAW files. A threshold shift is the vacuum step of a blank, which is the same stack with a layer of HfO₂, less this stack's.", "check_against_measurements": "This method missed its check: for six elements, differences between mean shifts were 0.32 V off, where 0.25 was allowed and predicting no change gives 0.44. That supports a large change's direction, and not its size. The other quantities are unchecked. Measured with Sr alone, in other stacks: the most negative of five caps of unknown dose (Kirsch et al., Applied Physics Letters, 2008), whose shifts were 0.25 to 0.6 V in size (Sivasubramani et al., VLSI Symposium 2007).", "limits": "There is no silicon channel, gate metal or fixed charge, and the layer was put at the interface by hand. The potentials have no explicit long-range electrostatics. PET-MAD's energies favour large dipoles more than r²SCAN's do, so it probably exaggerates differences between layers. The slab's free faces can set its gap. The melt's height is fixed by an assumed volume for each oxide, which the added thickness mostly repeats.", "note": "This is one small glass. Its step scatters from glass to glass by 0.6 to 1.2 V, depending on the layer, so only the mean of many is a prediction. A state's shares are as the DFT code divides it among the atoms, and another division would give other shares.", "zero_of_the_shifts": "The blank only adds HfO₂ to HfO₂, which should shift nothing, yet its vacuum step lies 0.26 ± 0.05 V from that of the stack with no layer, for an unknown cause. So the zero of these shifts is unsure by about that much, and those from the blank were mostly more negative than the measured ones.", "threshold_shift_of_all_cells_V": {"mean": -0.465, "standard_error": 0.065, "cells": 127, "mean_from_the_stack_with_no_layer": -0.205}, "r2SCAN": {"vacuum_step_hafnia_less_silica_eV": -1.02, "slab_gap_eV": 3.858, "highest_filled_state_shares": {"O": 0.95, "Si": 0.0, "Hf": 0.04, "Ta": 0.0, "Sr": 0.0}, "lowest_empty_state_shares": {"O": 0.39, "Si": 0.01, "Hf": 0.05, "Ta": 0.55, "Sr": 0.01}, "threshold_shift_V": -0.598, "largest_force_left_eV_per_angstrom": 0.147, "dopants": {"Sr": {"effective_coordination_number": 5.92, "oxygen_bond_angstrom": 2.572, "share_of_its_oxygens_on_Si": 0.23, "share_of_its_oxygens_on_Hf": 0.62}, "Ta": {"effective_coordination_number": 4.91, "oxygen_bond_angstrom": 1.936, "share_of_its_oxygens_on_Si": 0.38, "share_of_its_oxygens_on_Hf": 0.42}}, "Si_O_Si_bridges": 43, "oxygens_on_one_Si": 10, "O_O_bonds": 0}, "structure_from_the_learned_potentials": {"cell_angstrom": [10.5, 10.5, 29.0], "elements": "O O O O Si O Si O O O O O Si O O Si Si Si O Si Si O O O Si O Si O O Si O O O Si O O O O O Si Si O O Si O O O O O Si Si O O O O O O Si Si O Si O O O Si Si O O Si O O Si O O Hf Hf O O O O O O O O O Hf Hf O Hf O Hf Hf Hf Hf O O Hf O Hf O O O O O O O O Hf Hf O Hf Hf Hf O O O Hf O O O O O O Hf O Hf O O O O O O Hf Hf O O O Hf O O O O Hf Hf Ta Sr O O O O O O O O Sr Ta Ta O Ta O Ta O Ta O O O O O O", "tags": "1011000011011110101110010000111011011111000100010111010000001110010100101121121211222112121112222122121112122222112222212112111112122121111222121111111111111111111111111", "positions_angstrom": [[3.336, 7.62, 10.377], [8.443, 6.073, 7.556], [6.504, 6.422, 12.141], [3.254, 5.03, 10.281], [9.724, 2.888, 8.037], [2.887, 0.908, 7.742], [4.263, 3.494, 6.709], [10.034, 6.24, 5.546], [0.139, 8.999, 10.091], [2.708, 1.295, 13.41], [4.219, 4.968, 6.043], [10.136, 6.357, 10.129], [3.057, 2.072, 9.032], [5.523, 6.483, 9.706], [3.865, 6.676, 12.895], [7.697, 0.242, 5.567], [2.612, 3.581, 10.785], [8.454, 5.959, 5.923], [6.989, 1.949, 10.786], [0.728, 4.156, 13.368], [2.9, 10.182, 13.783], [3.634, 6.554, 7.904], [2.22, 6.694, 5.74], [8.803, 10.425, 11.142], [1.938, 1.7, 6.655], [7.77, 4.581, 5.332], [6.352, 8.117, 5.826], [4.83, 7.526, 5.682], [7.812, 5.414, 9.985], [8.02, 0.94, 10.089], [7.826, 3.098, 12.938], [3.028, 2.708, 5.953], [8.902, 8.701, 8.446], [9.104, 5.629, 9.03], [8.655, 2.882, 6.85], [9.073, 1.82, 9.176], [1.61, 9.799, 14.677], [4.3, 10.371, 14.603], [1.695, 2.868, 9.612], [6.49, 2.666, 12.117], [7.491, 9.409, 8.21], [9.236, 10.458, 5.123], [0.541, 7.594, 7.641], [9.129, 8.841, 10.938], [6.641, 9.567, 5.094], [3.904, 3.24, 8.302], [10.012, 4.357, 8.672], [6.992, 10.329, 9.438], [6.643, 8.289, 7.409], [3.917, 6.362, 9.511], [6.881, 6.608, 10.59], [1.489, 6.98, 12.062], [7.672, 0.173, 7.201], [10.245, 5.283, 12.691], [0.144, 10.117, 7.408], [0.609, 8.67, 5.24], [5.844, 3.1, 6.538], [0.024, 8.908, 8.489], [0.727, 7.261, 6.04], [7.322, 1.73, 5.015], [10.472, 6.59, 11.728], [1.795, 3.761, 12.18], [2.998, 9.16, 12.524], [1.306, 0.767, 5.483], [0.179, 10.134, 5.778], [2.937, 7.652, 11.95], [0.671, 2.4, 7.456], [10.258, 2.999, 14.095], [3.73, 6.478, 6.307], [7.495, 7.1, 5.281], [3.69, 2.258, 10.587], [7.357, 3.101, 5.921], [10.454, 7.206, 18.357], [0.46, 3.077, 18.156], [7.487, 7.164, 23.557], [1.392, 3.652, 19.888], [10.364, 8.971, 20.286], [8.634, 1.915, 23.985], [8.416, 3.679, 18.683], [8.961, 3.666, 22.172], [7.668, 1.825, 20.088], [10.382, 1.884, 20.346], [3.384, 5.411, 23.983], [0.987, 3.662, 21.979], [0.948, 8.914, 23.938], [1.357, 0.246, 19.938], [9.185, 1.857, 18.646], [8.636, 8.913, 23.985], [6.732, 3.709, 19.909], [6.235, 3.667, 21.972], [3.79, 8.871, 18.554], [3.966, 1.96, 18.517], [1.246, 7.076, 19.886], [7.487, 3.665, 23.559], [3.39, 8.918, 23.981], [6.194, 8.916, 23.926], [4.826, 8.917, 22.452], [10.214, 5.061, 16.734], [10.078, 8.915, 22.463], [3.389, 1.915, 23.981], [2.633, 0.358, 18.209], [3.706, 3.665, 22.164], [2.496, 1.922, 20.136], [2.611, 6.992, 18.319], [2.379, 8.926, 19.988], [3.71, 7.165, 22.172], [6.784, 2.734, 15.533], [4.826, 1.917, 22.452], [7.49, 0.163, 23.558], [0.945, 1.916, 23.94], [10.078, 1.916, 22.464], [2.24, 3.663, 23.562], [6.507, 0.153, 19.84], [8.147, 0.545, 14.482], [8.959, 7.168, 22.167], [6.19, 5.416, 23.929], [2.24, 7.165, 23.563], [6.236, 7.163, 21.97], [0.989, 7.168, 21.978], [5.125, 1.909, 20.227], [3.71, 0.168, 22.165], [2.422, 5.397, 20.21], [7.965, 7.455, 18.212], [2.244, 0.164, 23.564], [5.178, 0.047, 18.25], [6.561, 7.323, 19.833], [7.632, 5.592, 20.005], [7.338, 5.282, 17.058], [2.936, 3.705, 18.397], [0.942, 5.419, 23.93], [5.159, 5.34, 20.275], [8.632, 5.418, 23.982], [4.823, 5.414, 22.454], [3.915, 5.498, 18.678], [6.194, 1.918, 23.925], [5.105, 8.981, 20.338], [10.379, 5.333, 20.146], [8.998, 5.653, 18.381], [7.693, 9.028, 20.086], [8.962, 0.165, 22.172], [0.988, 0.164, 21.983], [6.237, 0.164, 21.972], [9.262, 8.982, 18.548], [10.074, 5.418, 22.458], [4.188, 2.028, 14.355], [1.261, 6.943, 16.103], [5.606, 3.487, 18.207], [5.645, 1.717, 13.149], [6.19, 5.373, 14.645], [2.754, 8.933, 16.752], [5.621, 3.992, 11.808], [9.285, 2.378, 16.38], [5.136, 7.316, 18.404], [0.13, 0.278, 18.312], [6.303, 0.06, 16.081], [1.387, 10.256, 16.58], [8.378, 2.288, 14.576], [4.141, 3.862, 13.96], [5.968, 4.374, 16.376], [7.992, 0.178, 18.111], [5.223, 5.356, 13.101], [1.432, 4.542, 14.804], [0.444, 3.34, 16.209], [1.445, 1.679, 16.089], [4.366, 5.28, 16.679], [7.73, 8.014, 10.5], [10.399, 9.098, 16.603], [4.346, 2.072, 16.247], [9.604, 7.901, 12.189]]}, "structure_after_r2SCAN": {"cell_angstrom": [10.5, 10.5, 29.0], "elements": "O O O O Si O Si O O O O O Si O O Si Si Si O Si Si O O O Si O Si O O Si O O O Si O O O O O Si Si O O Si O O O O O Si Si O O O O O O Si Si O Si O O O Si Si O O Si O O Si O O Hf Hf O O O O O O O O O Hf Hf O Hf O Hf Hf Hf Hf O O Hf O Hf O O O O O O O O Hf Hf O Hf Hf Hf O O O Hf O O O O O O Hf O Hf O O O O O O Hf Hf O O O Hf O O O O Hf Hf Ta Sr O O O O O O O O Sr Ta Ta O Ta O Ta O Ta O O O O O O", "tags": "1011000011011110101110010000111011011111000100010111010000001110010100101121121211222112121112222122121112122222112222212112111112122121111222121111111111111111111111111", "positions_angstrom": [[3.594, 7.612, 10.378], [8.443, 6.073, 7.556], [6.399, 6.562, 12.025], [3.484, 5.023, 10.237], [9.724, 2.888, 8.037], [2.887, 0.908, 7.742], [4.263, 3.494, 6.709], [10.034, 6.24, 5.546], [0.16, 9.064, 10.072], [2.959, 1.37, 13.107], [4.219, 4.968, 6.043], [10.234, 6.431, 10.038], [3.09, 2.046, 9.015], [5.693, 6.477, 9.501], [3.889, 6.686, 12.969], [7.697, 0.242, 5.567], [2.812, 3.587, 10.715], [8.454, 5.959, 5.923], [6.991, 1.892, 10.9], [1.024, 4.333, 13.24], [3.116, 10.322, 13.58], [3.634, 6.554, 7.904], [2.22, 6.694, 5.74], [8.835, 10.457, 11.152], [1.938, 1.7, 6.655], [7.77, 4.581, 5.332], [6.352, 8.117, 5.826], [4.83, 7.526, 5.682], [7.925, 5.457, 10.05], [8.02, 0.955, 10.116], [8.098, 3.062, 12.898], [3.028, 2.708, 5.953], [8.907, 8.697, 8.414], [9.154, 5.658, 9.018], [8.655, 2.882, 6.85], [9.057, 1.847, 9.189], [1.828, 9.961, 14.496], [4.385, 10.556, 14.599], [1.782, 2.9, 9.618], [6.655, 2.683, 12.25], [7.491, 9.409, 8.21], [9.236, 10.458, 5.123], [0.541, 7.594, 7.641], [9.17, 8.887, 10.936], [6.641, 9.567, 5.094], [3.904, 3.24, 8.302], [10.012, 4.357, 8.672], [7.009, 10.342, 9.438], [6.643, 8.289, 7.409], [4.081, 6.361, 9.461], [6.941, 6.66, 10.528], [1.599, 7.186, 11.911], [7.672, 0.173, 7.201], [10.464, 5.372, 12.569], [0.144, 10.117, 7.408], [0.609, 8.67, 5.24], [5.844, 3.1, 6.538], [0.024, 8.908, 8.489], [0.727, 7.261, 6.04], [7.322, 1.73, 5.015], [10.605, 6.69, 11.623], [2.066, 3.878, 12.099], [3.297, 9.207, 12.427], [1.306, 0.767, 5.483], [0.179, 10.134, 5.778], [3.124, 7.682, 11.925], [0.671, 2.4, 7.456], [10.68, 3.114, 13.955], [3.73, 6.478, 6.307], [7.495, 7.1, 5.281], [3.808, 2.21, 10.516], [7.357, 3.101, 5.921], [11.018, 7.353, 18.174], [1.12, 3.216, 17.941], [8.113, 7.342, 23.367], [2.011, 3.839, 19.714], [10.971, 9.157, 20.078], [9.261, 2.092, 23.795], [9.015, 3.838, 18.474], [9.587, 3.843, 21.982], [8.287, 1.997, 19.933], [11.003, 2.071, 20.15], [4.011, 5.588, 23.792], [1.614, 3.839, 21.789], [1.574, 9.091, 23.747], [1.957, 0.436, 19.748], [9.77, 2.015, 18.478], [9.262, 9.09, 23.795], [7.358, 3.867, 19.746], [6.862, 3.844, 21.782], [4.372, 9.059, 18.371], [4.562, 2.132, 18.382], [1.833, 7.257, 19.692], [8.114, 3.842, 23.368], [4.017, 9.095, 23.791], [6.821, 9.093, 23.736], [5.453, 9.094, 22.262], [10.713, 5.178, 16.572], [10.705, 9.092, 22.273], [4.016, 2.092, 23.791], [3.213, 0.558, 17.998], [4.333, 3.842, 21.974], [3.106, 2.093, 19.977], [3.18, 7.17, 18.125], [2.979, 9.112, 19.793], [4.337, 7.342, 21.982], [7.458, 2.797, 15.584], [5.452, 2.094, 22.261], [8.116, 0.34, 23.368], [1.572, 2.093, 23.75], [10.704, 2.093, 22.274], [2.866, 3.84, 23.372], [7.117, 0.319, 19.645], [8.608, 0.573, 14.359], [9.586, 7.345, 21.976], [6.816, 5.593, 23.739], [2.866, 7.342, 23.372], [6.863, 7.34, 21.78], [1.615, 7.345, 21.788], [5.752, 2.064, 20.064], [4.336, 0.345, 21.975], [3.026, 5.597, 20.047], [8.527, 7.625, 18.038], [2.871, 0.341, 23.373], [5.756, 0.208, 18.059], [7.138, 7.488, 19.646], [8.242, 5.76, 19.83], [7.886, 5.458, 16.848], [3.552, 3.887, 18.266], [1.569, 5.596, 23.74], [5.779, 5.533, 20.085], [9.259, 5.595, 23.791], [5.45, 5.591, 22.264], [4.5, 5.697, 18.513], [6.82, 2.095, 23.735], [5.694, 9.155, 20.133], [10.991, 5.485, 19.942], [9.556, 5.826, 18.214], [8.28, 9.183, 19.929], [9.589, 0.342, 21.982], [1.615, 0.341, 21.792], [6.864, 0.341, 21.782], [9.818, 9.149, 18.372], [10.7, 5.595, 22.267], [4.144, 2.175, 14.451], [1.743, 7.13, 15.956], [6.214, 3.626, 18.078], [5.799, 1.902, 13.395], [6.55, 5.252, 14.427], [3.193, 9.094, 16.578], [5.808, 4.013, 11.847], [9.971, 2.347, 16.232], [5.704, 7.499, 18.21], [0.739, 0.482, 18.107], [6.603, 0.293, 15.744], [1.908, 10.437, 16.398], [8.888, 2.309, 14.467], [4.187, 3.974, 13.934], [6.538, 4.455, 16.262], [8.582, 0.347, 17.983], [5.323, 5.365, 13.088], [1.764, 4.789, 14.619], [0.975, 3.505, 16.053], [2.286, 1.967, 15.704], [4.946, 5.402, 16.54], [7.788, 8.065, 10.476], [10.922, 9.271, 16.486], [4.925, 2.264, 16.194], [9.665, 7.922, 12.148]]}, "run_times": ["melt and quench of 2 cells with the learned potential PET-MAD, 64 runs (169 atoms): 2,132 to 3,980 s each on 4 vCPUs (AMD EPYC, Intel Xeon).", "r²SCAN relaxation, 128 runs (169 atoms): 130 to 752 s each on 16 vCPUs (AMD EPYC, Intel Xeon).", "HSE06 single point, 4 runs (169 atoms): 419 to 652 s each on 16 vCPUs (AMD EPYC)."]}